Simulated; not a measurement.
{"property": "capture of carriers at a defect's level", "host": "wurtzite GaN", "formula": "GaN", "space_group": "P6_3mc", "defect": "O on a site of N next to an interstitial N", "symbol": "O_N–N_i", "level": "(-1/-2)", "method": "Every value is calculated by DFT, and not measured, in our plane-wave PAW DFT code. Each is under its method's name: the screened hybrid HSE06; DD-r²SCAN, which is r²SCAN with a share of 1/ε∞ = 0.184 of unscreened exact exchange; the middle-range hybrid HISS; or plain r²SCAN, whose gap is too narrow. The cell has 156 sites, on r²SCAN's lattice, with one mean-value k-point and smooth cutoffs centred on 510 eV (HSE06 and HISS) and 540 eV (DD-r²SCAN and r²SCAN). Each charge's start came from a search of many sites, shapes and spins in r²SCAN and HSE06, on an earlier build, or from further HSE06 relaxations that bettered it. HSE06 relaxed those starts. To find two states that a downhill path joins, one charge's structure is then given the other charge and relaxed. Each method relaxed both states at those spins, and followed each along the line through the minima, with closed shells kept unpolarised. Lower electronic states were searched for at both minima's structures, and not at the other points. The points take a looser SCF tolerance than the default, which moved a test's energy by under 0.2 meV. Where the carrier leaves its orbital on the defect, the difference of the two curves is extended as a straight line. Levels have Kumagai and Oba's correction (Phys. Rev. B 89, 195205), and count from that method's own band edges. The ions beyond the cell are added, as a second vibration that a point charge displaces, to the relaxation energies, Huang–Rhys factors, light, barriers and cross-sections. Cross-sections follow Alkauskas, Yan and Van de Walle (Phys. Rev. B 90, 075202), on each method's anharmonic curves. All take HSE06's electron–phonon coupling with the bands within 26 meV of the edge, uncorrected for the cell's charge, and a point charge's Sommerfeld factor at HSE06's harmonic mean mass. That analysis is by our own code. There is no spin–orbit coupling, dispersion term, vibrational entropy or narrowing of the gap by vibrations.", "lab_check": {"result": "This kind missed most of the marks that were set before it was compared with measurements. Only its levels passed. The figures are HSE06's, mostly for Si, Ge and GaN, and no gate oxide or silicon nitride was checked.", "levels": "Passed in HSE06 and DD-r²SCAN, and missed in the other two. 55 of 57 were found, and missed by 0.13 eV on average (10% of the gap), and by up to 0.67. DD-r²SCAN's missed by 0.13, HISS's by 0.18 and r²SCAN's by 0.28. Differences within a host missed by 0.14 eV, which is 90% of their mean size, though those over 0.2 eV had the right sign in 93% of pairs. The only three in oxides (Ga₂O₃ and ZnO) were all about 0.4 eV too shallow (34 to 71% of their depth). HSE06's gaps of GaN and AlN are 8% too narrow, and the other hybrids' 5 to 16% too wide. Oxides' gaps may be further off.", "relaxation_energies": "Missed. 20 were too large by 0.17 eV on average (53% of the measured mean), as an offset and not a factor, and the other hybrids' were larger still. In GaN about 0.07 eV of that comes from how the measured ones are defined. Changes within a host were good to 28%, and those over 0.1 eV had the right sign in 96% of pairs. Ten phonon energies were 37% too low, largely as they leave out the ions beyond the cell.", "light": "Missed. All 16 energies were too low, by 0.45 eV on average (17%; DD-r²SCAN's missed by 12% and HISS's by 11%) and by up to 1.3 in ZnO, though changes over 0.2 eV within a host all had the right sign. Ten widths in GaN were within 11% on average, but their order was unreliable.", "cross_sections": "Missed badly. 30 of 44 got a value. The 16 that release under three times their relaxation energy were off by a median factor of 10, and by up to 10⁵. The other 14 were off by a median factor of about 6,000, and by up to 10¹⁰ or more, nearly all too low, as were all 7 at attractive centres.", "barriers": "Missed. The cross-sections' own had a value for only 11, which missed by 0.02 eV on average, or as much as their size. Of the 16 classical barriers on the curves, 8 were under 0.1 eV, and the rest were 0.12 to 2.3 eV. So a high barrier or a small cross-section here doesn't show that the real capture is slow."}, "known_error": "A random sample, of 69 levels of 25 defects, was repeated in HSE06 in a cell about twice as large, at one k-point. In gaps over 2 eV the levels moved by 0.3% of the gap on average, the relaxation energies by 1.5% of their mean and the barriers by 5% of theirs. In narrower gaps those were 1.3%, 7% and 27%, the last mostly in a few cases. Cross-sections typically moved under twofold, but at worst by over 10⁵ (in Ge). By the later, fuller set of those repeats, about one in nine distances between the minima, and one in seven Huang–Rhys factors, moved by 10% or more. Searching 26 crossings in all coordinates changed their barriers by about 20% of their mean, and lowered 5 by over 0.1 eV. In a small cell, VASP's HSE06 repeated 172 sums of the two relaxation energies to 0.3% of their mean in the wider gaps, and to 0.5% in the narrower. In one more it ended in another electronic state, and was 55% higher. A barrier that rests on an extended curve is rough. Searching 61 defects again, with three times the random moves, found a lower state at 7 of their 183 stable charges (4%).", "definitions": "Q is the mass-weighted distance along the straight line from the higher charge's minimum (x = 0) to the lower's (x = 1). A charge's relaxation energy is its energy at the other's structure above its own minimum. Its phonon energy is from the cell's curvature along Q about that minimum, and its Huang–Rhys factor counts the phonons in its relaxation. A barrier on the curves is the least classical energy at which the two states meet, with the carrier at its band's edge. Tunnelling or a crossing off the line can make a real activation energy far lower, and a repulsive centre's field adds to it. Marcus's is (released − λ)²/4λ, for the mean relaxation energy λ, where the two are within twofold. A capture is inverted if it releases more than the final charge's relaxation energy. Light's energies are vertical ones, between the level and that band's edge. They're given where they lie in the gap and both charges keep the carrier on the defect, and don't show that it glows. A width is at half height, for a Gaussian. It takes one vibration along the line for all those in the cell, and so is narrower than they would give wherever soft and stiff ones both take part. A cross-section is for direct capture by many phonons alone, into one final structure, and is the coefficient over √(3kT/m), with the density-of-states mass. It leaves out capture through excited or hydrogen-like states, other vibrations, Auger capture and light, so a real one can be far larger. The carrier is taken to be in its band, though many oxides trap holes by themselves. A host's atom between the sites, with an empty site beside it, has sometimes just swung aside by about 1 Å, with its bonds whole. A small v is a vacancy.", "notes_with_values_in_HSE06_unless_they_name_another_method": ["Some of these results are doubtful; see the notes after them."], "band_gap_eV": {"HSE06": 3.21, "DD-r²SCAN": 3.69, "HISS": 4.06, "r²SCAN": 2.36}, "level_above_valence_band_eV": {"HSE06": 2.56, "DD-r²SCAN": 2.83, "HISS": 2.96, "r²SCAN": 2.06}, "distance_between_the_minima_u½Å": {"HSE06": 2.93, "DD-r²SCAN": 3.09, "HISS": 3.16, "r²SCAN": 2.9}, "longest_move_of_an_atom_Å": {"HSE06": 0.44, "DD-r²SCAN": 0.46, "HISS": 0.46, "r²SCAN": 0.44}, "part_of_each_relaxation_energy_from_ions_beyond_the_cell_eV": 0.14, "states": [{"charge": -1, "net_spin_μB": 1, "structure_in_HSE06": "One O lies between the sites, with 3 Ga at 1.80 to 2.11 Å and 1 N at 2.10 Å. Of the host's other atoms, these have drawn together: Ga–N from 3.23 to 2.27 Å. Of the host's other atoms, these have drawn apart: Ga–N from 1.95 to 3.14 Å.", "relaxation_energy_eV": {"HSE06": 1.16, "DD-r²SCAN": 1.21, "HISS": 1.32, "r²SCAN": 1.04}, "phonon_energy_meV": {"HSE06": 35, "DD-r²SCAN": 35, "HISS": 36, "r²SCAN": 34}, "Huang_Rhys_factor": {"HSE06": 30.0, "DD-r²SCAN": 32.0, "HISS": 34.0, "r²SCAN": 28.0}}, {"charge": -2, "net_spin_μB": 0, "structure_in_HSE06": "One O lies between the sites, with 5 Ga at 1.80 to 2.34 Å. Of the host's other atoms, these have drawn together: Ga–N from 3.23 to 2.15 Å. Of the host's other atoms, these have drawn apart: Ga–N from 1.95 to 3.06 Å.", "relaxation_energy_eV": {"HSE06": 1.41, "DD-r²SCAN": 1.45, "HISS": 1.56, "r²SCAN": 1.26}, "phonon_energy_meV": {"HSE06": 37, "DD-r²SCAN": 37, "HISS": 37, "r²SCAN": 36}, "Huang_Rhys_factor": {"HSE06": 35.0, "DD-r²SCAN": 37.0, "HISS": 40.0, "r²SCAN": 32.0}}], "electron_capture": {"reaction": "O_N–N_i(-1) + e⁻ → O_N–N_i(-2)", "centre": "repulsive", "energy_released_eV": {"HSE06": 0.65, "DD-r²SCAN": 0.86, "HISS": 1.1, "r²SCAN": 0.3}, "barrier_on_the_curves_eV": {"DD-r²SCAN": 0.06, "HISS": 0.04}, "Marcus's_barrier_eV": {"HSE06": 0.08, "DD-r²SCAN": 0.04, "HISS": 0.02, "r²SCAN": 0.16}, "absorbed_light_that_frees_the_carrier_eV": {"HSE06": 1.81, "DD-r²SCAN": 2.07, "HISS": 2.42, "r²SCAN": 1.34}, "doubts_on_the_cross_section": "With the coupling at O_N–N_i(-1) instead, HSE06 gives 4.7e-18 cm².", "direct_multiphonon_cross_section_at_300_K_cm²": {"HSE06": 1.3e-19, "DD-r²SCAN": 6.5e-19, "HISS": 1.7e-18, "r²SCAN": 4.7e-21}, "its_range_among_the_hybrids_in_decades": 1.1, "in_HSE06": {"coupling_eV_per_u½Å": 0.0049, "coupling_taken_at": "O_N–N_i(-2)", "Sommerfeld_factor_at_300_K": 0.034, "coefficient_at_300_K_cm³_per_s": 3.4e-12, "cross_section_cm²": {"150 K": 1.1e-20, "450 K": 4.1e-19}, "its_activation_energy_near_300_K_eV": 0.08}}, "hole_capture": {"reaction": "O_N–N_i(-2) + h⁺ → O_N–N_i(-1)", "centre": "attractive", "energy_released_eV": {"HSE06": 2.56, "DD-r²SCAN": 2.83, "HISS": 2.96, "r²SCAN": 2.06}, "barrier_rests_on_an_extended_curve_in": "HISS and r²SCAN", "Marcus's_barrier_eV": {"HSE06": 0.32, "DD-r²SCAN": 0.42, "HISS": 0.4, "r²SCAN": 0.18}, "emitted_light_eV": {"HSE06": 1.4, "DD-r²SCAN": 1.62, "HISS": 1.64, "r²SCAN": 1.03}, "its_width_at_0_K_eV": {"HSE06": 0.45, "DD-r²SCAN": 0.45, "HISS": 0.47, "r²SCAN": 0.41}, "doubts_on_the_cross_section": "With the coupling at O_N–N_i(-2) instead, HSE06 gives 5.5e-21 cm². An attractive centre often captures much faster through its hydrogen-like states.", "direct_multiphonon_cross_section_at_300_K_cm²": {"HSE06": 7.7e-20, "DD-r²SCAN": 8.4e-22, "HISS": 2.2e-21, "r²SCAN": 2e-17}, "its_range_among_the_hybrids_in_decades": 2.0, "in_HSE06": {"coupling_eV_per_u½Å": 0.032, "coupling_taken_at": "O_N–N_i(-1)", "Sommerfeld_factor_at_300_K": 23.0, "coefficient_at_300_K_cm³_per_s": 7.7e-13, "cross_section_cm²": {"150 K": 3.2e-20, "450 K": 2.9e-19}, "its_activation_energy_near_300_K_eV": 0.07}}, "agreement_between_methods": {"the_level_lies": {"in the gap's upper half": "HSE06, DD-r²SCAN, HISS and r²SCAN"}, "the_lower_barrier_on_the_curves_is": {"the electron's": "HSE06, DD-r²SCAN, HISS and r²SCAN"}, "the_electron's_capture_is": {"not inverted": "HSE06, DD-r²SCAN, HISS and r²SCAN"}, "the_hole's_capture_is": {"inverted": "HSE06, DD-r²SCAN, HISS and r²SCAN"}, "range_of_λ_among_the_hybrids_as_percent_of_its_mean": 12}, "atoms_in_HSE06": {"orbital_that_takes_the_carrier": "By Löwdin's projections at x = 0.5 and one k-point, which can make like atoms differ, it has 51% on N1 (mostly p), 21% on O1 (mostly p) and 9% on N3 (mostly p), and 3% on the half of the atoms that is furthest from the defect.", "bonds_and_near_distances_that_change_most_Å_from_-1_to_-2": ["Ga5–O1 2.505 → 2.067", "Ga4–O1 2.499 → 2.078", "O1–N1 2.10 → 2.44", "Ga3–O1 2.111 → 2.339", "Ga2–O1 2.106 → 2.306", "Ga6–N1 2.270 → 2.147", "Ga6–N4 2.032 → 2.155"], "columns": "atom | place at x = 0, in Å from the defect's middle | move to x = 1, in Å | moments at x = 0 and 1, in μB | Bader charges likewise", "nearest_atoms": ["O1 | 0.00 0.00 0.00 | -0.01 0.36 -0.25 | 0.26 0.00 | -1.25 -1.39", "Ga1 | 0.00 -1.02 -1.49 | 0.00 0.03 0.03 | 0.00 0.00 | 1.74 1.73", "Ga2 | -1.54 -0.16 1.43 | 0.01 0.02 -0.01 | 0.01 0.00 | 1.76 1.73", "Ga3 | 1.54 -0.16 1.43 | -0.01 0.02 -0.01 | 0.01 0.00 | 1.76 1.72", "Ga4 | 1.56 1.60 -1.12 | -0.08 -0.06 0.03 | 0.01 0.00 | 1.71 1.75", "Ga5 | -1.56 1.60 -1.13 | 0.08 -0.06 0.03 | 0.01 0.00 | 1.71 1.75", "N2 | -1.65 1.73 0.83 | -0.02 0.02 0.04 | 0.00 0.00 | -1.66 -1.66", "Ga6 | 0.00 -1.11 3.90 | 0.00 -0.03 -0.16 | 0.02 0.00 | 1.72 1.72", "N3 | 0.00 -3.06 3.49 | 0.00 -0.05 0.01 | 0.08 0.00 | -1.66 -1.70", "N4 | -0.01 -1.11 5.93 | 0.00 -0.01 -0.03 | 0.00 0.00 | -1.69 -1.68"]}, "curves_in_HSE06": {"columns": "x | Q in u½Å | the cell's energy in eV above its own minimum, of O_N–N_i(-1) | of O_N–N_i(-2). Brackets mark a point that the curve leaves out, as one charge's electrons are changing their state there or before it, and a dash one that wasn't obtained.", "points": ["-1.28 | -3.74 | (1.882) | –", "-0.95 | -2.78 | 1.406 | –", "-0.65 | -1.89 | 0.622 | (2.990)", "-0.35 | -1.01 | 0.167 | (2.244)", "0.00 | 0.00 | 0.000 | 1.265", "0.25 | 0.73 | 0.076 | 0.712", "0.50 | 1.47 | 0.284 | 0.322", "0.75 | 2.20 | 0.602 | 0.084", "1.00 | 2.93 | 1.020 | 0.000", "1.33 | 3.90 | 1.742 | 0.173", "1.60 | 4.68 | 2.546 | 0.649", "1.84 | 5.39 | (3.465) | 1.451", "2.06 | 6.05 | – | 2.651"]}, "host_crystal": {"primitive_cell_Å": ["3.1839 0.0000 0.0000", "-1.5920 2.7574 0.0000", "0.0000 0.0000 5.1846"], "supercell_matrix": [[3, -1, 1], [-2, -3, 2], [1, -2, -2]], "nearest_image_Å": 12.6, "means_over_directions_in_r²SCAN": {"optical_permittivity": 5.43, "static_permittivity": 9.95, "mean_longitudinal_optical_phonon_meV": 91}, "masses_of_one_band_and_valley_in_HSE06": {"electron": {"density_of_states": 0.2, "harmonic_mean": 0.2}, "hole": {"density_of_states": 1.4, "harmonic_mean": 0.51}}}, "notes_on_the_results": {"notes_with_values_in_HSE06_unless_they_name_another_method": ["In O_N–N_i(-1), O has left its site.", "O_N–N_i(-1) is never the lowest charge if another defect of the same atoms counts at -2 (a negative U), by at least 0.77 eV: 0 and -2 are equal at 2.81 eV from the valence band's edge.", "This O_N–N_i(-2) lies 0.52 eV above the lowest that was found at that charge, and so is metastable. The level between the two charges' lowest states is at 2.04 eV from the valence band's edge.", "In O_N–N_i(-2), O has left its site."]}, "run_times": ["HSE06 relaxation and search for lower electronic states in our DFT code, 4 runs (157 atoms): 22 to 52 s each on one H100.", "HSE06 in our DFT code: both charges' relaxations, the points of both curves, and the searches for lower electronic states (157 atoms): 179 s on one H100.", "HSE06 relaxation of the perfect supercell, and band edges in the primitive cell, in our DFT code (156 atoms): 16 s on one H200.", "HSE06 electron–phonon couplings with the band edges in our DFT code (157 atoms): 169 s on one H100.", "DD-r²SCAN in our DFT code: both charges' relaxations, the points of both curves, and the searches for lower electronic states (157 atoms): 214 s on one H100.", "DD-r²SCAN relaxation of the perfect supercell, and band edges in the primitive cell, in our DFT code (156 atoms): 14 s on one H200.", "HISS in our DFT code: both charges' relaxations, the points of both curves, and the searches for lower electronic states (157 atoms): 247 s on one H100.", "HISS relaxation of the perfect supercell, and band edges in the primitive cell, in our DFT code (156 atoms): 27 s on one H200.", "r²SCAN in our DFT code: both charges' relaxations, the points of both curves, and the searches for lower electronic states (157 atoms): 901 s on 32 vCPUs (AMD EPYC 9755).", "r²SCAN relaxation of the perfect supercell, and band edges in the primitive cell, in our DFT code (156 atoms): 72 s on 32 vCPUs (Intel Xeon)."]}